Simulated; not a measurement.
{"title": "The residual resistivity of MoSi2 (C11b) with B on sites of Si, 3.2 for each 100 of all its sites, which is 5% of its Si sites", "composition, at.%": {"Mo": 33.3, "Si": 63.5, "B": 3.2}, "the perfect crystal": "MoSi2 (C11b), I4/mmm (139)", "series": ["The residual resistivity of MoSi2 (C11b) with B on sites of Si", "The residual resistivity of MoSi2 (C11b) with defects, about 3 for each 100 of all the crystal's sites", "The residual resistivity of silicides with B on sites of Si, about 3 for each 100 of all the crystal's sites"], "method": "The Kubo–Greenwood formula, summed by our own script on the levels and velocities of plane-wave PAW DFT in VASP 6.6.1, in r²SCAN, PBEsol and LDA, all on structures that PBEsol relaxed at 520 eV on 2×2×2 k-points. Each method has one self-consistent run on each cell, on 8 other inequivalent k-points, at 400 eV, with a Gaussian smearing of 0.1 eV and the PBE PAW datasets B, Si and Mo. The runs have no spin, and no moments were tried. A periodic cell conducts perfectly by itself, so each one's conductivity, as a mean over directions, was summed with an added scattering rate η of 0.1 to 0.5 eV (a Lorentzian's half width), and fitted to 1/(ρ + aη) + cη. The result is the cells' mean ρ, and the extrapolation is our own. The atoms are at rest, so it leaves out phonons, as well as grain boundaries, surfaces, spin–orbit coupling and localisation beyond the cell.", "structures found by": "Three supercells of different shapes each had 63 Mo and 126 Si sites. In each, 6 random Si atoms were replaced by B. Each cell was shaken and relaxed on the learned potential PET-MAD, and PBEsol then relaxed its atoms and its cell. The disorder is frozen in, and wasn't annealed. We didn't calculate whether the crystal would hold so much, or would hold it in this form, so a real film may instead have other defects, clusters or a second phase.", "our tests": "We compared about 680 of our results with about 3 defects for each 100 sites, in PBEsol, with the dilute limit by another method and program, which they needn't match exactly. In hosts with ample carriers, about 530 defects with no spin gave a median of 0.99 times that limit, with four fifths between 0.78 and 1.22 times, and all between 0.3 and 2.5. Another 70 weak scatterers, whose limit is under 5 µΩ·cm, gave 0.8 to 2.3 times, and 34 that were run with spin 0.2 to 1.9. In semimetals and other hosts with few carriers, 46 gave 0.1 to 3.3 times. That leaves out the cases that we call unresolved and ten whose guests lay in another place, and no larger amount was compared. The functionals share these errors, so their spread is no bound on them.", "lab check": "This method narrowly passed its lab check on crystals. r²SCAN (or PBEsol, for three with moments) was off by a factor of 1.32 on average, where our limit for passing is 1.35, against the measured residual resistivities of 21 crystals with 2 to 26% of vacancies or solutes. It gave 0.6 to 1.3 times the measured value, but 3.5 times for one nitride whose perfect crystal is unstable. It put in the right order all ten pairs that differ only in amount, and whose measured values differ by over 20%. None had interstitials or exchanged atoms, and none was of NiAl, TiN, Ru, Mo, Rh or Ir.", "doubts": ["The perfect crystal should give zero, but gives 3.7 µΩ·cm in r²SCAN, 3.2 µΩ·cm in PBEsol and 3.1 µΩ·cm in LDA, as the fit can take low transitions between a crystal's own bands for scattering. This value may be too high by about as much.", "Some of these results are doubtful; see the notes after them."], "the methods' range, as % of their mean": 6, "the first cell": {"vectors, Å": [[-11.094, 4.757, 3.908], [6.338, 9.513, 7.813], [1.586, 7.928, -11.721]], "atoms, Å": [["B", -3.17, 9.51, -5.06], ["B", 3.18, 6.36, 5.04], ["B", -6.34, 9.53, 5.07], ["B", 3.18, 9.49, 2.75], ["B", -3.17, 12.68, 5.08], ["B", -4.77, 4.75, -1.17], ["Si", 1.58, 7.93, -9.11], ["Si", 1.58, 7.94, -6.53], ["Si", -1.59, 11.11, -9.11], ["Si", -1.64, 11.04, -6.48], ["Si", -1.59, 4.76, -1.29], ["Si", -1.59, 4.76, 1.29], ["Si", -0.01, 6.35, -5.2], ["Si", -0.01, 6.35, -2.62], ["Si", 1.6, 11.11, -9.1], ["Si", 1.59, 11.12, -6.52], ["Si", 1.59, 4.76, -1.29], ["Si", 1.6, 4.77, 1.3], ["Si", -6.33, 12.68, -5.2], ["Si", -6.33, 12.68, -2.62], ["Si", -6.34, 6.34, 2.61], ["Si", -6.34, 6.35, 5.2], ["Si", -4.75, 7.92, -1.3], ["Si", -4.76, 7.93, 1.29], ["Si", -3.17, 9.51, -2.66], ["Si", -3.17, 12.69, -5.2], ["Si", -3.17, 12.69, -2.62], ["Si", -3.18, 6.34, 2.61], ["Si", -3.18, 6.35, 5.2], ["Si", -1.6, 7.92, -1.3], ["Si", -1.59, 7.92, 1.29], ["Si", -0.01, 9.51, -5.2], ["Si", 0.0, 9.51, -2.62], ["Si", -0.01, 12.68, -5.21], ["Si", -0.01, 12.68, -2.62], ["Si", 0.02, 6.35, 2.62], ["Si", 0.01, 6.35, 5.19], ["Si", 1.59, 7.92, -1.28], ["Si", 1.67, 7.98, 1.35], ["Si", 3.18, 9.52, -5.2], ["Si", 3.17, 9.51, -2.61], ["Si", 3.23, 12.75, -5.24], ["Si", 3.17, 12.68, -2.62], ["Si", 3.23, 6.3, 2.62], ["Si", -7.92, 11.1, -1.29], ["Si", -7.92, 11.09, 1.3], ["Si", -7.86, 8.01, 6.48], ["Si", -6.33, 15.87, -2.63], ["Si", -6.33, 9.52, 2.68], ["Si", -4.75, 11.09, -1.29], ["Si", -4.75, 11.1, 1.31], ["Si", -4.83, 8.02, 6.48], ["Si", -3.18, 15.88, -2.62], ["Si", -3.18, 9.53, 2.63], ["Si", -3.18, 9.53, 5.21], ["Si", -1.59, 11.09, -1.29], ["Si", -1.58, 11.1, 1.3], ["Si", -1.59, 7.94, 6.52], ["Si", 0.0, 15.86, -2.62], ["Si", 0.01, 9.51, 2.62], ["Si", 0.01, 9.51, 5.2], ["Si", 1.58, 11.1, -1.28], ["Si", 1.65, 11.03, 1.33], ["Si", 3.24, 15.8, -5.25], ["Si", 3.16, 15.86, -2.63], ["Si", 3.17, 9.51, 5.15], ["Si", 4.76, 11.09, -1.28], ["Si", 4.7, 11.02, 1.34], ["Si", 6.27, 15.8, -5.25], ["Si", 6.34, 15.86, -2.62], ["Si", -6.33, 12.68, 2.64], ["Si", -6.4, 12.73, 5.25], ["Si", -4.75, 14.28, -1.29], ["Si", -4.75, 14.26, 1.3], ["Si", -4.82, 17.51, -1.34], ["Si", -4.75, 17.44, 1.29], ["Si", -4.78, 11.11, 6.46], ["Si", -4.77, 11.11, 9.09], ["Si", -3.17, 12.67, 2.68], ["Si", -1.58, 14.27, -1.29], ["Si", -1.59, 14.26, 1.3], ["Si", -1.59, 17.45, -1.3], ["Si", -1.58, 17.44, 1.29], ["Si", -1.64, 11.17, 6.47], ["Si", -1.58, 11.1, 9.09], ["Si", 0.01, 12.67, 2.63], ["Si", 0.06, 12.73, 5.23], ["Si", 1.59, 14.27, -1.29], ["Si", 1.58, 14.27, 1.3], ["Si", 1.58, 17.44, -1.29], ["Si", 1.64, 17.5, 1.33], ["Si", 1.58, 11.09, 6.51], ["Si", 1.58, 11.1, 9.1], ["Si", 3.17, 12.67, 2.62], ["Si", 3.11, 12.73, 5.23], ["Si", 4.75, 14.27, -1.29], ["Si", 4.75, 14.27, 1.29], ["Si", 4.75, 17.44, -1.29], ["Si", -1.65, 7.99, -6.48], ["Si", 4.74, 11.09, 6.51], ["Si", -1.59, 1.59, 1.29], ["Si", 6.32, 12.66, 2.61], ["Si", -0.01, 3.16, -2.62], ["Si", -4.71, 14.2, 6.49], ["Si", -4.78, 14.25, 9.09], ["Si", -3.17, 15.85, 2.62], ["Si", -3.17, 15.84, 5.2], ["Si", -1.59, 20.61, -1.3], ["Si", -7.92, 11.1, -6.53], ["Si", -1.64, 14.2, 6.48], ["Si", -7.92, 4.75, 1.27], ["Si", 0.0, 15.86, 2.62], ["Si", 0.05, 15.78, 5.24], ["Si", -4.75, 11.11, -9.11], ["Si", -4.69, 11.04, -6.48], ["Si", -4.76, 4.75, 1.24], ["Si", -3.17, 6.34, -5.19], ["Si", -3.23, 6.28, -2.58], ["Si", -3.18, 19.02, 2.62], ["Si", -9.51, 9.51, -2.61], ["Si", -9.5, 6.34, 2.62], ["Si", -9.5, 6.35, 5.2], ["Si", -7.91, 7.9, -1.29], ["Si", -7.91, 7.92, 1.29], ["Si", -6.33, 9.51, -5.2], ["Si", -6.33, 9.5, -2.62], ["Mo", 6.33, 9.51, 7.81], ["Mo", -3.18, 3.19, -0.02], ["Mo", -1.59, 4.75, -3.9], ["Mo", 0.0, 6.35, -7.81], ["Mo", 0.0, 3.17, 0.0], ["Mo", -9.51, 9.51, 0.0], ["Mo", -6.33, 12.68, -7.81], ["Mo", -6.33, 6.32, -0.02], ["Mo", -4.74, 7.94, -3.92], ["Mo", -3.17, 9.52, -7.83], ["Mo", -3.17, 12.69, -7.81], ["Mo", -3.19, 6.33, -0.01], ["Mo", -1.6, 7.94, -3.92], ["Mo", 0.0, 9.52, -7.81], ["Mo", -1.59, 4.76, 3.91], ["Mo", 0.0, 6.35, 0.0], ["Mo", 1.59, 7.93, -3.91], ["Mo", -7.92, 14.28, -3.91], ["Mo", 1.61, 4.78, 3.92], ["Mo", -7.91, 11.08, 3.93], ["Mo", -7.92, 11.1, -3.9], ["Mo", -7.91, 7.94, 3.92], ["Mo", -6.34, 9.51, 0.0], ["Mo", -4.74, 11.08, -3.92], ["Mo", -4.77, 7.95, 3.92], ["Mo", -3.17, 9.51, 0.01], ["Mo", -1.6, 11.08, -3.92], ["Mo", -1.59, 7.93, 3.91], ["Mo", 0.0, 9.51, 0.0], ["Mo", 1.59, 11.1, -3.91], ["Mo", 1.62, 7.92, 3.9], ["Mo", 3.17, 9.51, -0.01], ["Mo", -6.34, 15.86, 0.0], ["Mo", 4.72, 7.93, 3.9], ["Mo", -6.34, 12.68, 0.0], ["Mo", -4.75, 14.28, -3.91], ["Mo", -6.35, 9.54, 7.83], ["Mo", -4.76, 11.1, 3.95], ["Mo", -3.17, 12.68, 0.0], ["Mo", -1.59, 14.28, -3.91], ["Mo", -3.17, 9.52, 7.81], ["Mo", -1.59, 11.12, 3.93], ["Mo", 0.0, 12.68, 0.0], ["Mo", 1.59, 14.27, -3.91], ["Mo", 0.0, 9.52, 7.81], ["Mo", 1.6, 11.08, 3.89], ["Mo", 3.17, 12.68, 0.0], ["Mo", 4.75, 14.27, -3.89], ["Mo", 3.17, 9.51, 7.81], ["Mo", 4.74, 11.08, 3.89], ["Mo", -4.76, 17.43, 3.91], ["Mo", -4.74, 14.25, 3.93], ["Mo", -3.17, 15.86, 0.0], ["Mo", -3.18, 12.68, 7.81], ["Mo", -1.6, 14.25, 3.92], ["Mo", 0.0, 15.86, 0.0], ["Mo", 0.02, 12.7, 7.79], ["Mo", 1.59, 14.27, 3.9], ["Mo", 3.17, 15.86, 0.0], ["Mo", -3.17, 19.03, 0.0], ["Mo", -3.17, 15.85, 7.81], ["Mo", -1.58, 17.43, 3.91], ["Mo", 0.0, 19.03, 0.0]]}, "notes_on_the_results": {"doubts": ["In r²SCAN, PBEsol and LDA the cells differ so much that the value is over 15% unsure.", "In r²SCAN, PBEsol and LDA a higher range of η moves the value by over 20%.", "In r²SCAN, PBEsol and LDA the cells have so few levels near the Fermi level that the extrapolation is doubtful.", "The perfect crystal has few or slow carriers, which so few k-points sample poorly, so with few or weak defects the value may be off severalfold."]}, "run_times": ["relaxations with the learned potential PET-MAD, and not DFT, 4 runs (189 atoms): 29 to 90 s each on 4 vCPUs (AMD EPYC, Intel Xeon).", "PBEsol relaxation, in VASP, 4 runs (189 atoms): 452 to 1,297 s each on 32 vCPUs (AMD EPYC).", "r²SCAN single point with optical matrix elements, in VASP, 6 runs (189 atoms): 786 to 2,191 s each on 32 vCPUs (AMD EPYC, Intel Xeon).", "PBEsol single point with optical matrix elements, in VASP, 6 runs (189 atoms): 514 to 1,059 s each on 32 vCPUs (AMD EPYC).", "LDA single point with optical matrix elements, in VASP, 6 runs (189 atoms): 697 to 1,022 s each on 32 vCPUs (AMD EPYC, Intel Xeon)."]}